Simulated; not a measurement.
{"material": "amorphous SiO₂/largely crystalline HfO₂ with an oxide layer of 75% Eu and 25% Rb", "family": "dipole layers between amorphous silica and largely crystalline hafnia", "design": {"dopant": "Rb", "codopant": "Eu", "share": 75}, "added_cations_1e14_per_cm2": {"Eu": 5.44, "Rb": 1.81}, "method": "Learned potentials made this structure. NEP89 quenched the two films, and PET-MAD relaxed them, and then, with every mass set to 25 u, melted the middle of the stack at 5000 K, held it at 3200 K for 4.5 ps, cooled it to 1400 K in 9 ps and then to 100 K, and relaxed it. r²SCAN in VASP at 420 eV (PAW, Γ point, dipole correction) then relaxed it for up to 12 steps, towards 0.12 eV/Å. Atoms tagged 0 stayed where the potentials put them, and those tagged 2 moved as one body. A threshold shift is the vacuum step of a blank, which is the same stack with a layer of HfO₂, less this stack's. The learned potential is poor for open 4f shells, so it melted Y in place of Eu, and only the DFT relaxation tells the two apart. There Eu is trivalent, with its 4f electrons held in the core, so their levels are left out of the gap. Our DFT code has no PAW file of Eu, Gd or Yb with 4f in the core, so VASP calculated these cells. The undoped ones are our DFT code's.", "check_against_measurements": "This method missed its check: for six elements, differences between mean shifts were 0.32 V off, where 0.25 was allowed and predicting no change gives 0.44. That supports a large change's direction, and not its size. The other quantities are unchecked. No measured shift was compared for Eu. No measured shift was compared for Rb.", "limits": "There is no silicon channel, gate metal or fixed charge, and the layer was put at the interface by hand. The potentials have no explicit long-range electrostatics. PET-MAD's energies favour large dipoles more than r²SCAN's do, so it probably exaggerates differences between layers. The slab's free faces can set its gap. The melt's height is fixed by an assumed volume for each oxide, which the added thickness mostly repeats.", "note": "This is one small glass. Its step scatters from glass to glass by 0.6 to 1.2 V, depending on the layer, so only the mean of many is a prediction. A state's shares are of its weight inside VASP's PAW spheres, and another division would give other shares.", "zero_of_the_shifts": "The blank only adds HfO₂ to HfO₂, which should shift nothing, yet its vacuum step lies 0.26 ± 0.05 V from that of the stack with no layer, for an unknown cause. So the zero of these shifts is unsure by about that much, and those from the blank were mostly more negative than the measured ones.", "threshold_shift_of_all_cells_V": {"mean": -0.809, "standard_error": 0.083, "cells": 127, "mean_from_the_stack_with_no_layer": -0.547}, "r2SCAN": {"vacuum_step_hafnia_less_silica_eV": -0.67, "slab_gap_eV": 4.367, "highest_filled_state_shares": {"O": 0.9, "Si": 0.0, "Hf": 0.05, "Eu": 0.04, "Rb": 0.0}, "lowest_empty_state_shares": {"O": 0.22, "Si": 0.03, "Hf": 0.5, "Eu": 0.24, "Rb": 0.01}, "threshold_shift_V": -0.669, "largest_force_left_eV_per_angstrom": 0.177, "dopants": {"Eu": {"effective_coordination_number": 4.99, "oxygen_bond_angstrom": 2.293, "share_of_its_oxygens_on_Si": 0.56, "share_of_its_oxygens_on_Hf": 0.52}, "Rb": {"effective_coordination_number": 7.95, "oxygen_bond_angstrom": 3.147, "share_of_its_oxygens_on_Si": 0.83, "share_of_its_oxygens_on_Hf": 0.28}}, "Si_O_Si_bridges": 41, "oxygens_on_one_Si": 14, "O_O_bonds": 0}, "structure_from_the_learned_potentials": {"cell_angstrom": [10.5, 10.5, 30.0], "elements": "O Si O O O O Si O O O Si O O O Si O O Si O Si O Si O O O Si O Si Si O Si Si O O O O Si O O O O O Si O O O O O Si Si Si Si O O O O O O O O Si O O Si Si Si O O Si O Si O Hf O O O Hf Hf Hf O O O Hf Hf O O O Hf Hf O O Hf O O O O Hf O O Hf Hf Hf O O O O O O Hf O Hf O O O O O Hf O Hf Hf O Hf O Hf O O O O O O Hf O Hf O O O O O Hf Hf O O O O O Eu Rb O O Eu O O O Eu Eu O Eu O Eu Rb O O", "tags": "101011110110010110111010100010111101110000100001001010100100000101101100222222211122122112121111122112221122211121212121212121212211221212111211111111111111111111", "positions_angstrom": [[4.231, 0.52, 18.796], [9.276, 6.598, 9.157], [1.346, 10.287, 10.676], [2.996, 5.014, 5.44], [7.901, 2.089, 11.641], [7.324, 8.877, 13.307], [7.965, 4.734, 14.846], [9.248, 0.208, 10.378], [1.563, 6.036, 7.171], [8.317, 6.306, 10.468], [0.048, 0.592, 11.258], [9.256, 2.443, 7.725], [2.486, 1.594, 9.165], [4.726, 9.385, 12.689], [8.118, 1.306, 7.614], [6.664, 10.366, 11.145], [4.087, 5.178, 12.86], [5.619, 5.34, 8.711], [3.55, 0.85, 11.539], [2.807, 0.388, 10.203], [9.142, 4.623, 13.592], [3.418, 9.474, 7.694], [2.912, 3.24, 14.098], [8.483, 7.932, 8.639], [6.284, 4.437, 14.432], [4.455, 5.193, 6.143], [5.246, 6.572, 5.781], [1.819, 4.564, 6.508], [3.859, 10.477, 17.268], [4.248, 5.209, 7.801], [3.983, 0.318, 13.059], [0.821, 3.64, 10.667], [8.029, 6.179, 15.498], [10.412, 4.852, 11.304], [0.328, 7.123, 9.104], [6.138, 7.897, 11.083], [6.264, 9.152, 12.145], [2.296, 3.891, 11.368], [0.644, 3.569, 9.012], [4.739, 2.2, 7.857], [10.146, 8.079, 6.73], [4.772, 8.794, 7.119], [10.325, 5.561, 12.822], [6.522, 4.073, 8.192], [7.016, 1.912, 6.58], [3.622, 9.763, 9.297], [6.17, 6.789, 8.239], [5.076, 1.277, 13.731], [5.922, 2.996, 7.101], [5.887, 7.631, 6.866], [7.743, 0.91, 10.567], [8.675, 8.676, 7.213], [10.198, 0.297, 12.817], [8.685, 10.321, 7.262], [0.307, 2.214, 11.275], [0.257, 4.085, 6.405], [2.465, 3.141, 7.029], [10.086, 7.126, 12.966], [2.119, 8.528, 7.548], [7.323, 1.287, 9.028], [10.026, 3.853, 7.858], [3.101, 0.407, 6.961], [5.366, 3.873, 5.841], [6.794, 6.431, 11.042], [0.922, 7.451, 7.61], [5.492, 5.668, 13.579], [6.728, 5.881, 12.545], [9.201, 5.213, 8.259], [2.667, 4.307, 12.949], [5.689, 5.446, 10.297], [3.167, 1.871, 7.709], [7.318, 8.254, 6.376], [9.834, 2.358, 23.03], [8.479, 9.362, 24.491], [3.228, 5.858, 24.5], [8.479, 5.858, 24.492], [9.847, 5.857, 23.023], [7.177, 4.106, 24.129], [9.847, 9.359, 23.022], [9.607, 5.81, 20.924], [5.38, 5.958, 17.088], [4.363, 4.089, 18.907], [1.932, 7.608, 24.13], [7.184, 7.609, 24.122], [1.811, 5.825, 20.826], [8.42, 0.622, 22.54], [6.029, 2.36, 24.558], [0.237, 2.414, 18.703], [0.39, 5.782, 19.365], [3.171, 4.1, 22.549], [1.576, 3.971, 19.09], [1.924, 0.61, 24.137], [9.394, 0.758, 18.612], [1.909, 9.259, 20.479], [4.427, 7.617, 19.074], [9.661, 7.446, 18.902], [5.684, 2.454, 19.0], [0.776, 2.358, 24.56], [5.7, 4.106, 22.745], [5.629, 5.823, 19.016], [3.085, 4.187, 20.437], [4.594, 5.858, 23.028], [0.451, 4.106, 22.747], [6.039, 5.863, 24.55], [2.644, 0.061, 13.968], [9.624, 2.366, 20.765], [3.183, 7.61, 22.546], [5.698, 0.612, 22.746], [4.582, 2.36, 23.037], [1.512, 1.154, 19.508], [3.034, 0.46, 20.516], [4.35, 5.789, 20.855], [6.04, 9.357, 24.552], [1.684, 7.258, 18.745], [5.709, 7.61, 22.734], [2.354, 9.798, 17.268], [7.177, 0.611, 24.129], [7.035, 2.338, 20.59], [4.594, 9.36, 23.03], [1.544, 0.426, 15.684], [3.22, 2.361, 24.518], [2.948, 7.52, 20.395], [8.421, 4.099, 22.541], [8.27, 7.625, 20.342], [0.787, 5.862, 24.554], [9.618, 9.435, 20.783], [3.228, 9.361, 24.502], [4.085, 2.318, 20.814], [0.45, 0.613, 22.746], [3.169, 0.622, 22.551], [5.711, 9.279, 19.205], [5.082, 9.434, 17.019], [1.926, 4.105, 24.136], [8.471, 2.36, 24.509], [6.934, 7.745, 18.58], [0.461, 7.609, 22.737], [0.281, 9.462, 15.61], [8.434, 7.61, 22.536], [8.263, 0.614, 20.371], [8.214, 4.09, 20.372], [7.117, 9.321, 20.65], [0.786, 9.356, 24.553], [9.568, 4.183, 18.795], [8.294, 3.27, 15.474], [5.982, 2.239, 17.012], [8.861, 2.09, 13.508], [2.753, 7.051, 16.133], [1.373, 5.259, 13.388], [8.404, 0.522, 14.93], [8.04, 1.438, 16.778], [5.152, 6.921, 14.481], [7.133, 5.929, 20.499], [0.482, 1.838, 16.744], [9.384, 9.051, 13.949], [0.458, 9.288, 18.87], [6.873, 4.088, 18.823], [6.386, 7.481, 16.189], [6.838, 0.546, 18.793], [4.76, 2.703, 15.205], [2.777, 7.578, 11.471], [3.509, 1.215, 16.301], [4.428, 9.421, 20.895]]}, "structure_after_r2SCAN": {"cell_angstrom": [10.5, 10.5, 30.0], "elements": "O Si O O O O Si O O O Si O O O Si O O Si O Si O Si O O O Si O Si Si O Si Si O O O O Si O O O O O Si O O O O O Si Si Si Si O O O O O O O O Si O O Si Si Si O O Si O Si O Hf O O O Hf Hf Hf O O O Hf Hf O O O Hf Hf O O Hf O O O O Hf O O Hf Hf Hf O O O O O O Hf O Hf O O O O O Hf O Hf Hf O Hf O Hf O O O O O O Hf O Hf O O O O O Hf Hf O O O O O Eu Rb O O Eu O O O Eu Eu O Eu O Eu Rb O O", "tags": "101011110110010110111010100010111101110000100001001010100100000101101100222222211122122112121111122112221122211121212121212121212211221212111211111111111111111111", "positions_angstrom": [[4.461, 0.05, 18.535], [9.276, 6.598, 9.157], [1.387, 10.196, 10.571], [2.996, 5.014, 5.44], [7.973, 2.026, 11.608], [7.304, 8.623, 13.397], [8.195, 4.585, 14.756], [9.293, 0.172, 10.224], [1.563, 6.036, 7.171], [8.353, 6.266, 10.46], [0.082, 0.456, 11.146], [9.256, 2.443, 7.725], [2.486, 1.594, 9.165], [4.803, 9.337, 12.64], [8.118, 1.306, 7.614], [6.851, 10.223, 11.201], [4.278, 4.54, 12.917], [5.619, 5.34, 8.711], [3.58, 0.818, 11.503], [2.822, 0.374, 10.181], [9.364, 4.507, 13.505], [3.418, 9.474, 7.694], [2.68, 2.874, 14.081], [8.483, 7.932, 8.639], [6.55, 4.229, 14.358], [4.455, 5.193, 6.143], [5.246, 6.572, 5.781], [1.819, 4.564, 6.508], [4.088, 10.108, 16.986], [4.248, 5.209, 7.801], [4.026, 0.247, 12.994], [0.876, 3.512, 10.633], [8.292, 6.064, 15.326], [10.536, 4.772, 11.24], [0.328, 7.123, 9.104], [6.181, 7.791, 11.112], [6.34, 9.03, 12.18], [2.361, 3.654, 11.322], [0.644, 3.569, 9.012], [4.739, 2.2, 7.857], [10.146, 8.079, 6.73], [4.772, 8.794, 7.119], [10.521, 5.449, 12.751], [6.522, 4.073, 8.192], [7.016, 1.912, 6.58], [3.622, 9.763, 9.297], [6.17, 6.789, 8.239], [5.059, 1.248, 13.676], [5.922, 2.996, 7.101], [5.887, 7.631, 6.866], [7.796, 0.85, 10.542], [8.675, 8.676, 7.213], [10.278, 0.046, 12.675], [8.685, 10.321, 7.262], [0.314, 2.096, 11.252], [0.257, 4.085, 6.405], [2.465, 3.141, 7.029], [10.318, 7.016, 12.852], [2.119, 8.528, 7.548], [7.323, 1.287, 9.028], [10.026, 3.853, 7.858], [3.101, 0.407, 6.961], [5.366, 3.873, 5.841], [6.833, 6.336, 11.026], [0.922, 7.451, 7.61], [5.622, 5.308, 13.471], [6.835, 5.637, 12.454], [9.201, 5.213, 8.259], [2.717, 3.963, 12.924], [5.666, 5.419, 10.289], [3.167, 1.871, 7.709], [7.318, 8.254, 6.376], [10.094, 1.835, 22.664], [8.739, 8.839, 24.124], [3.488, 5.335, 24.134], [8.738, 5.335, 24.126], [10.106, 5.334, 22.657], [7.437, 3.583, 23.763], [10.106, 8.836, 22.655], [9.846, 5.295, 20.582], [5.621, 5.422, 16.724], [4.573, 3.595, 18.556], [2.192, 7.085, 23.764], [7.443, 7.086, 23.755], [2.06, 5.34, 20.485], [8.68, 0.099, 22.174], [6.289, 1.837, 24.192], [0.447, 1.95, 18.507], [0.63, 5.276, 19.04], [3.43, 3.578, 22.183], [1.794, 3.484, 18.803], [2.184, 0.087, 23.771], [9.609, 0.299, 18.344], [2.158, 8.741, 20.064], [4.671, 7.121, 18.693], [9.879, 6.898, 18.563], [5.867, 1.932, 18.816], [1.036, 1.835, 24.194], [5.959, 3.583, 22.379], [5.864, 5.304, 18.651], [3.321, 3.703, 20.099], [4.854, 5.336, 22.662], [0.71, 3.583, 22.381], [6.298, 5.34, 24.184], [2.669, -0.185, 13.804], [9.882, 1.873, 20.453], [3.443, 7.088, 22.18], [5.958, 0.089, 22.379], [4.842, 1.837, 22.671], [1.773, 0.7, 19.206], [3.24, -0.079, 20.19], [4.597, 5.286, 20.483], [6.3, 8.834, 24.185], [1.928, 6.709, 18.379], [5.969, 7.087, 22.368], [2.62, 9.365, 16.965], [7.437, 0.088, 23.763], [7.296, 1.842, 20.317], [4.854, 8.837, 22.663], [1.704, 0.14, 15.559], [3.48, 1.838, 24.152], [3.192, 7.018, 20.017], [8.681, 3.576, 22.175], [8.506, 7.125, 19.996], [1.047, 5.339, 24.188], [9.838, 8.91, 20.43], [3.488, 8.838, 24.136], [4.349, 1.825, 20.474], [0.71, 0.09, 22.38], [3.429, 0.099, 22.185], [5.942, 8.798, 18.908], [5.316, 9.096, 16.697], [2.185, 3.582, 23.77], [8.73, 1.837, 24.143], [7.155, 7.293, 18.258], [0.721, 7.086, 22.371], [0.367, 9.196, 15.681], [8.694, 7.088, 22.17], [8.492, 0.09, 20.064], [8.44, 3.605, 20.049], [7.341, 8.809, 20.341], [1.046, 8.833, 24.187], [9.773, 3.686, 18.482], [8.565, 3.151, 15.406], [6.064, 1.783, 16.809], [9.159, 2.004, 13.398], [2.718, 6.695, 15.739], [1.575, 5.129, 13.296], [8.586, 0.373, 14.749], [8.237, 1.261, 16.636], [5.102, 6.603, 14.224], [7.372, 5.43, 20.12], [0.644, 1.538, 16.525], [9.46, 8.851, 13.939], [0.64, 8.788, 18.402], [7.085, 3.544, 18.528], [6.46, 7.218, 15.888], [7.034, 0.077, 18.551], [4.77, 2.666, 15.234], [2.81, 7.523, 11.621], [3.621, 0.905, 16.144], [4.655, 8.891, 20.552]]}, "run_times": ["melt and quench of 2 cells with the learned potential PET-MAD, 64 runs (162 atoms): 2,958 to 5,435 s each on 4 vCPUs (AMD EPYC, Intel Xeon).", "r²SCAN relaxation in VASP, 127 runs (162 atoms): 1,085 to 6,194 s each on 16 vCPUs (AMD EPYC, Intel Xeon).", "HSE06 single point in VASP, 4 runs (162 atoms): 1,265 to 1,934 s each on 16 vCPUs (AMD EPYC, Intel Xeon)."]}